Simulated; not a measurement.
{"formula": "Sc6Pd5In", "space_group": "Immm", "property": "relaxed structure and formation energy", "method": {"name": "r²SCAN", "program": "dft", "known_error": "On alloys and other crystals with few anions or none in our tests, it missed measured formation enthalpies by 0.05 eV per atom and volumes by 1.5% on average. Its competing phases and elements may have used any of our builds. Put on one zero, their energies agreed within 0.13 meV per atom in nine of ten, but about one magnetic run in fifty ended in another state."}, "notes": ["A learned potential took the relaxation's first steps, and DFT finished it. No distortion of lower symmetry was looked for, except any that an order of spins or orbitals brings, so the crystal may be unstable against one.", "The hull is built from a list of measured and predicted phases of these elements, in the same method. Most of those were relaxed by a learned potential and then loosely by DFT, which in a few left the potential's cell as it was.", "In our tests the cohesive energies of 22 transition metals missed by 0.4 eV per atom on average, and a compound carries its elements' errors in proportion.", "The states at the Fermi level are averaged over about 0.1 eV.", "A label such as Sc1 counts that element's sites, in the structure's order.", "The formation energy is relative to hcp Sc (ferromagnetic in r²SCAN, unlike the real metal; the moments lower that metal by about 40 meV per Sc atom), fcc Pd (ferromagnetic in r²SCAN, unlike the real metal; the moments lower that metal by about 10 meV per Pd atom) and tetragonal In.", "Our list of phases has no other structure of this formula, so none was compared."], "structure": {"cell": {"a": 4.711, "b": 6.697, "c": 14.144}, "sites": [["Sc", "4g", 0, 0.2345, 0], ["Sc", "8l", 0, 0.2565, 0.3275], ["Pd", "2b", 0, 0.5, 0.5], ["Pd", "4i", 0, 0, 0.1688], ["Pd", "4j", 0.5, 0, 0.3437], ["In", "2c", 0.5, 0.5, 0]], "relaxed_in": "r²SCAN", "before_relaxation": {"source": "a calculated one from the Alexandria database", "space_group": "Immm", "cell": {"a": 4.755, "b": 6.665, "c": 14.288}, "sites": [["Sc", "4g", 0, 0.2352, 0], ["Sc", "8l", 0, 0.2562, 0.3275], ["Pd", "2b", 0, 0.5, 0.5], ["Pd", "4i", 0, 0, 0.1678], ["Pd", "4j", 0.5, 0, 0.3432], ["In", "2c", 0.5, 0.5, 0]]}}, "values": {"formation_energy_eV_per_atom": -0.826, "energy_above_hull_meV_per_atom": 31, "cohesive_energy_eV_per_atom": 4.75, "band_gap_eV": 0.0, "states_at_fermi_level_per_eV_per_atom": 0.64, "unenhanced_sommerfeld_coefficient_mJ_per_K2_per_mol_of_atoms": 1.5, "density_g_per_cm3": 6.82, "volume_Å3_per_atom": 18.59, "magnetic_order": "none", "dimensions_of_bonding": 3, "is_polar": false, "nearest_neighbours_Å": {"Sc–Pd": 2.83, "Sc–In": 2.95}, "neighbours": {"Sc1": "6 Pd (2 at 2.83, 2 at 2.84 and 2 at 2.86 Å), 2 In at 2.95 Å and 6 Sc (1 at 3.14, 4 at 3.39 and 1 at 3.56 Å)", "Sc2": "7 Pd at 2.83 to 2.93 Å, 1 In at 2.98 Å and 6 Sc at 3.22 to 3.43 Å", "Pd1": "8 Sc (4 at 2.83 and 4 at 2.93 Å), 2 In at 3.35 Å and 4 Pd at 3.35 Å", "Pd2": "8 Sc (2 at 2.83, 2 at 2.86 and 4 at 2.87 Å) and 6 Pd (4 at 3.35 and 2 at 3.42 Å)", "Pd3": "8 Sc (2 at 2.84 and 6 at 2.92 Å), 2 In at 3.23 Å and 4 Pd (2 at 3.35 and 2 at 3.42 Å)", "In": "8 Sc (4 at 2.95 and 4 at 2.98 Å) and 6 Pd (4 at 3.23 and 2 at 3.35 Å)"}, "lowest_mixture_of_other_formulas": [{"formula": "ScPd", "space_group": "Pm-3m", "share_of_atoms": 0.767, "formation_energy_eV_per_atom": -0.908, "structure_is_from": "the Materials Project"}, {"formula": "Sc5Pd2In4", "space_group": "Pbam", "share_of_atoms": 0.183, "formation_energy_eV_per_atom": -0.746, "structure_is_by_analogy": true}, {"formula": "Sc2In", "space_group": "P6_3/mmc", "share_of_atoms": 0.05, "formation_energy_eV_per_atom": -0.477, "structure_is_from": "the Materials Project"}], "energy_above_that_mixture_meV_per_atom": 31}, "notes_on_the_results": {"notes": ["The relaxed crystal is itself among the listed phases, one from Alexandria.", "No lower state came from starting with parallel or opposed spins."]}, "run_times": {"relaxation_and_ground_state": ["The learned potential PET-MAD, first guess at the structure, which DFT may not use (12 atoms): 15 s on 4 vCPUs (AMD EPYC).", "r²SCAN single point, 8 runs (12 atoms): from 8 s (144 k-points, light settings) to 37 s (144 k-points, spin-polarised, light settings) on 4 vCPUs, summing to 2.2 min.", "r²SCAN single point, 3 runs: from 10 s (12 atoms, 144 k-points, spin-polarised, light settings) to 14 s (24 atoms, 72 k-points, spin-polarised, light settings) on 16 vCPUs (AMD EPYC), summing to 36 s.", "r²SCAN relaxation, 2 runs (12 atoms): 13 s (200 k-points, 5 steps) and 17 s (432 k-points, 4 steps) on 16 vCPUs (AMD EPYC).", "r²SCAN single point with band energies (12 atoms, 192 k-points, bands at 175 k-points): 12 s on 16 vCPUs (AMD EPYC).", "Together these used 30 vCPU-minutes."]}}